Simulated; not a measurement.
{"conductor": "Ta2N (anti-CdI2 type)", "space_group": "P-3m1 (164)", "shape": "a free-standing wire along [0001]", "atoms_in_the_bare_cut's_repeat": "Ta12N6", "nominal_diameter_nm_at_r²SCAN's_lattice": 0.79, "series": ["The wires of Ta2N (anti-CdI2 type) along [0001]", "Conductors' bare wires of about 0.8 nm in diameter"], "about": "The ballistic conductance counts the channels that are open along the current, with the atoms at rest. It's the most that this perfect periodic structure could pass, with ideal contacts, and isn't a resistivity: a real line conducts far less once it's longer than a mean free path, and roughness can scatter its surface's states most.", "method": "Plane-wave PAW DFT in VASP, in r²SCAN, PBEsol and RPBE, at 450 eV, with the datasets N and Ta_pv, about 11 Å of vacuum and no dipole correction. The structure is r²SCAN's, and in PBEsol and RPBE it's scaled evenly to that method's own bulk volume, without being relaxed again. The self-consistent run, which gives the work function, has a Gaussian smearing of 0.06 eV, and k-points that span 60 Å or more. In its fixed potential we took the bands and their slopes at 39 k-points in r²SCAN, on a mesh that is 3 times as fine near the Fermi level. Our own script then continued each level linearly across its cell of that mesh, found the chemical potential at 300 K, and averaged the number of open channels over the electrons' energies. The bulk's values are calculated likewise, along the same direction. The nominal diameter and cross-section are those of a cylinder that holds the conductor's atoms at the bulk's mean volume for an atom. The excess energy is at 0 K, over as much of the bulk crystal as its atoms make. 1 fΩ m² is 10⁻¹⁵ Ω m², and one quantum is 77.5 µS.", "structure_found_by": "Of the round cuts of about this diameter through the crystal, we took the one that breaks the fewest bonds for its girth and keeps near the formula, by a count of bonds and not by DFT. It keeps r²SCAN's bulk lattice along its axis, in the shortest repeat. PBEsol relaxed all its atoms, both as cut and from a shaken start with no symmetry. The shaken one ended no lower, to within 7 meV, so r²SCAN then relaxed the other. Longer repeats and other packings weren't searched, so it needn't be the lowest form, and a real wire might reconstruct or break up. r²SCAN's relaxation has 0.1 eV of smearing, and k-points that span 80 Å or more. With those it also tried a start with parallel moments and one with mixed signs. The cell is 0.210 eV lower with moments, so it was relaxed again with them, and the other methods start from those. Each method's final run also started from larger moments, whose state is taken, with no further relaxation, if it's over 3 meV lower. r²SCAN was also searched again with its final run's settings, from parallel and mixed moments, and the lowest settled state is taken if it's over 3 meV lower, in that method alone and with no further relaxation. Another magnetic order may be lower still.", "tests": "Our sums gave free electrons' exact conductance within 1% in one, two and three dimensions, but they can miscount at a node or a small gap, usually upwards, unless the mesh there is very fine. Several metals' bulk conductances are within about 1% of those that a second code, our DFT code, gave by another method, and CoSi's and CuAl2's within 3%. A finer mesh moved most tested bulks' by at most about 1%. In six wires, of Cu, Ru, Mo, NiAl, CoSi and NbAs, a cutoff of 600 eV, 5 Å more vacuum or denser k-points in the self-consistent run moved r²SCAN's conductance by at most 1.3%, its excess energy by 0.2% and its work function by 0.09 eV (2%). Two other settings matter more. ", "lab_check": "The conductance hasn't been checked against measurements. The work functions missed our check, on 24 clean faces of ten elements, in films of 1.5 nm or more, against Derry, Kern and Worth's recommended values (as arXiv:1902.07811 quotes them). On average r²SCAN's were 0.28 eV (5.9%) off, PBEsol's 0.20 eV (4.2%) and RPBE's 0.41 eV (8.7%), mostly too low, where our mark was 5%. Their changes between faces were 38 to 43% off, against a mark of 35%, though about 89% had the right sign.", "doubts": ["Some of these results are doubtful; see the notes after them."], "results": {"r²SCAN": {"ballistic_conductance_along": {"[0001]": {"in_quanta_of_2e2_over_h": 0.619, "per_area_of_the_cross_section_per_fOhm_m2": 0.0977, "the_bulk's_per_fOhm_m2": 0.924, "over_the_bulk's": 0.106, "quanta_with_the_chemical_potential_shifted_by_eV": {"-0.2": 1.17, "-0.1": 1.01, "+0.1": 0.777, "+0.2": 1.16}, "percent_in_the_up_spin": 52, "conductivity_over_the_bulk's_if_all_states_had_one_lifetime": 0.0151}}, "density_of_states_at_the_chemical_potential_per_eV_and_atom_of_the_conductor": 0.328, "the_bulk's_density_of_states": 0.38, "work_function_eV": 3.74, "excess_energy_eV_per_atom": 1.301, "excess_energy_per_nominal_surface_J_m2": 3.08, "moments_in_the_atoms'_spheres_muB": {"least": -0.18, "most": 0.26, "sum": 0.84}}, "PBEsol": {"lengths_scaled_by": 0.9957, "ballistic_conductance_along": {"[0001]": {"in_quanta_of_2e2_over_h": 1.41, "per_area_of_the_cross_section_per_fOhm_m2": 0.225, "the_bulk's_per_fOhm_m2": 0.911, "over_the_bulk's": 0.247, "quanta_with_the_chemical_potential_shifted_by_eV": {"-0.2": 1.72, "-0.1": 1.56, "+0.1": 1.54, "+0.2": 2.26}, "percent_in_the_up_spin": 46, "conductivity_over_the_bulk's_if_all_states_had_one_lifetime": 0.0535}}, "density_of_states_at_the_chemical_potential_per_eV_and_atom_of_the_conductor": 0.564, "the_bulk's_density_of_states": 0.377, "work_function_eV": 3.84, "excess_energy_eV_per_atom": 1.378, "excess_energy_per_nominal_surface_J_m2": 3.29, "moments_in_the_atoms'_spheres_muB": {"least": -0.03, "most": 0.12, "sum": 0.57}}, "RPBE": {"lengths_scaled_by": 1.009, "ballistic_conductance_along": {"[0001]": {"in_quanta_of_2e2_over_h": 1.12, "per_area_of_the_cross_section_per_fOhm_m2": 0.173, "the_bulk's_per_fOhm_m2": 0.893, "over_the_bulk's": 0.194, "quanta_with_the_chemical_potential_shifted_by_eV": {"-0.2": 1.23, "-0.1": 1.29, "+0.1": 1.42, "+0.2": 1.86}, "percent_in_the_up_spin": 48, "conductivity_over_the_bulk's_if_all_states_had_one_lifetime": 0.0416}}, "density_of_states_at_the_chemical_potential_per_eV_and_atom_of_the_conductor": 0.424, "the_bulk's_density_of_states": 0.4, "work_function_eV": 3.64, "excess_energy_eV_per_atom": 1.149, "excess_energy_per_nominal_surface_J_m2": 2.68, "moments_in_the_atoms'_spheres_muB": {"least": -0.09, "most": 0.18, "sum": 0.67}}, "PBEsol+SOC": {"no_result": "It's magnetic in PBEsol, and we added spin–orbit coupling only where there are no moments."}}, "agreement_on_the_conductance_per_area": {"[0001]": {"range_across_methods_as_percent_of_their_mean": 77, "it_is": "below the bulk's in every method"}}, "inside_the_wire": {"about": "In r²SCAN. The shares of the conductance along [0001] weigh each state by its projections on the atoms' spheres, which favour d orbitals.", "a_bond_joins_atoms_of_the_ideal_cut_within_A": 2.61, "percent_of_the_bulk's_bonds_lost": 28, "mean_change_in_a_bond's_length_percent": -3.2, "widest_distance_across_between_nuclei_A": 6.6, "percent_of_atoms_that_lost_a_bond": 67, "percent_of_the_conductance_on_those": 78}, "structure_in_r²SCAN": {"repeat_A": [[4.8955, 0.0, 0.0]], "currents'_directions": {"[0001]": [1.0, 0.0, 0.0]}, "atoms_A": [["Ta", 3.633, 4.709, 8.001], ["Ta", 1.281, 3.087, 7.065], ["N", 0.002, 3.229, 8.858], ["N", 0.002, 4.71, 6.291], ["Ta", 1.302, 4.794, 9.858], ["Ta", 1.302, 6.359, 7.147], ["N", -0.013, 6.302, 8.921], ["Ta", 3.639, 1.746, 8.018], ["Ta", 3.639, 3.241, 5.427], ["Ta", 3.678, 3.233, 10.574], ["Ta", 3.678, 6.2, 5.438], ["N", -0.198, 1.81, 6.328], ["Ta", 1.425, 1.896, 9.699], ["Ta", 1.426, 4.773, 4.716], ["Ta", 3.646, 6.169, 10.54], ["Ta", 3.645, 7.637, 7.997], ["N", -0.168, 4.797, 11.354], ["N", -0.169, 7.657, 6.403]], "their_moments_muB": [0.02, 0.0, 0.0, 0.01, 0.0, 0.0, -0.01, -0.21, -0.21, 0.25, 0.26, -0.01, 0.09, 0.09, 0.17, 0.17, 0.01, 0.01]}, "notes_on_the_results": {"doubts": ["It has moments in r²SCAN, unlike the bulk in these runs. r²SCAN tends to overestimate a metal's moments, so they may be too large or spurious.", "In r²SCAN the conductance changes by over half within 0.1 eV of the chemical potential, so a small error in the levels would move it much."]}, "run_times": ["r²SCAN relaxation of a bulk crystal, in VASP, 2 runs (3 atoms): 51 to 266 s each on 16 vCPUs (AMD EPYC).", "r²SCAN bands of a bulk crystal, in VASP (3 atoms): 279 s on 32 vCPUs (Intel Xeon).", "PBEsol relaxation of a bulk crystal, in VASP, 2 runs (3 atoms): 14 to 103 s each on 16 vCPUs (AMD EPYC).", "PBEsol bands of a bulk crystal, in VASP (3 atoms): 78 s on 32 vCPUs (AMD EPYC).", "RPBE relaxation of a bulk crystal, in VASP, 2 runs (3 atoms): 65 to 81 s each on 16 vCPUs (AMD EPYC).", "RPBE bands of a bulk crystal, in VASP (3 atoms): 139 s on 32 vCPUs (AMD EPYC).", "PBEsol bands with spin–orbit coupling of a bulk crystal, in VASP (3 atoms): 361 s on 32 vCPUs (Intel Xeon).", "PBEsol relaxation of a wire, in VASP, 2 runs (18 atoms): 297 to 348 s each on 32 vCPUs (AMD EPYC).", "r²SCAN relaxation of a wire, in VASP, 2 runs (18 atoms): 866 to 875 s each on 32 vCPUs (AMD EPYC).", "r²SCAN single point of a wire, in VASP, 5 runs (18 atoms): 474 to 1,622 s each on 32 vCPUs (AMD EPYC, Intel Xeon).", "r²SCAN relaxation of a wire, in VASP, which ended unfinished (18 atoms): 1,490 s on 32 vCPUs (AMD EPYC).", "r²SCAN bands of a wire, in VASP (18 atoms): 2,918 s on 32 vCPUs (Intel Xeon).", "r²SCAN single point of a bulk crystal, in VASP (3 atoms): 77 s on 16 vCPUs (AMD EPYC).", "PBEsol bands of a wire, in VASP (18 atoms): 602 s on 32 vCPUs (AMD EPYC).", "PBEsol single point of a wire, in VASP (18 atoms): 274 s on 32 vCPUs (AMD EPYC).", "PBEsol single point of a bulk crystal, in VASP (3 atoms): 42 s on 16 vCPUs (AMD EPYC).", "RPBE bands of a wire, in VASP (18 atoms): 1,104 s on 32 vCPUs (Intel Xeon).", "RPBE single point of a wire, in VASP (18 atoms): 243 s on 32 vCPUs (AMD EPYC).", "RPBE single point of a bulk crystal, in VASP (3 atoms): 55 s on 16 vCPUs (AMD EPYC)."]}